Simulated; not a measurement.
{"series": "the step H in the O vacancy + H on a nearby anion → the vacancy + H₂, in a cell of charge +2, at the O vacancy of amorphous SiO₂ in a stack of amorphous La₂O₃ on amorphous SiO₂, by its depth at interface 1, amorphous La₂O₃ under amorphous SiO₂", "what_changes": "its depth, and with it the local bonds and strain, which differ from site to site", "about": "These values are gathered from the members' own records, and the series may have further members that aren't given here. A pair of members is compared in the methods that have both. The methods disagree on it if two put it in opposite orders, each by more than any stated margin, and it's otherwise too close to tell if one is within that margin. Signs are counted likewise. A percentage is null where the mean size is within the margin. Agreement between methods doesn't show that they're right.", "quantities": [{"quantity": "the barrier from the start, in eV", "methods_and_checks": ["Plane-wave PAW DFT, with waves that fade out about a cutoff of 510 eV and end at 561, the one k-point (¼, ¼, ¼) and 0.01 eV of Gaussian smearing. A learned potential proposed each route, and r²SCAN and HSE06 each relaxed its ends and its elastic band, unless a member's note says otherwise. The other hybrids are single points on HSE06's path, and the other functionals on r²SCAN's. Each member has its own lowest route, so the partner atoms can differ, as well as what the series changes. A route has a start and an end. Each is this route's own local minimum, with the reactants or the products side by side, and their lowest form can lie well under it. Against 10 measured activation energies of H₂'s reaction with dangling bonds and of the H's loss, with zero-point terms, HSE06 was 0.35 eV off on average (16% of their size). That missed our marks, but beat predicting no change between like cases. The others' mean misses were: HISS 0.36 eV (17%), r²SCAN 0.39 eV (18%). At the Si and Ge of a channel, its barriers counted from H₂ in the gas were on average 0.33 eV too low (21%), and its energies to free an H atom 0.48 eV too high (18%). Some of the measured barriers count from H₂ dissolved in the oxide, which could move that first error by 0.1 eV (6%) either way. Those are all in Si, SiGe, SiC or SiO₂, and no other material's, passivant's or step's energy was checked."], "members": [{"member": "at a depth of -0.5 Å (O64, which was bonded to two La and one Si)", "note": "In HSE06 and r²SCAN the end lies under 0.03 eV below the top, and so is hardly a minimum. In HSE06 the path from the end has to climb at least 2.32 eV out of a well past the top, which is more than its barrier. So no rate is given that way. In HSE06 the path passes a well of at least 2.32 eV, so it is more than one step, and only one of its tops was climbed. In r²SCAN the path from the end has to climb at least 1.33 eV out of a well past the top, which is more than its barrier. So no rate is given that way. In r²SCAN the path passes a well of at least 1.33 eV, so it is more than one step, and only one of its tops was climbed. The two paths differ in whether La1–H196, La31–O89 and La8–O81 change, so some of the functionals' spread may come from that.", "HSE06": 3.78, "HISS": 3.93, "r²SCAN": 3.59}, {"member": "at a depth of 0.3 Å (O42, which was bonded to two La and one Si)", "note": "In HSE06 and r²SCAN the end reacted as it relaxed, so it was relaxed again with Si110–H196, La7–H196 and La25–H196 held apart, at about a learned potential's distance. It is no minimum, and energies that count from it depend on that distance. In HSE06 the end's H₂ is stretched, so it is bound to the site and not free. In HSE06 and r²SCAN the program warned that the band's barrier is doubtful. In HSE06 and r²SCAN no point of the path is higher than its end, which stands for the top. In r²SCAN another route's start, with the reactants placed otherwise, lies 1.14 eV under this one's, so the barrier from there is that much higher.", "HSE06": 1.86, "HISS": 1.93, "r²SCAN": 1.78}], "agreement": {"margin": 0.05, "all methods": {"on_each_member's_sign": {"agree": 2, "disagree": 0}, "on_each_pair's_order": {"agree": 1, "disagree": 0}}, "HISS against HSE06": {"on_each_member's_sign": {"agree": 2, "disagree": 0}, "on_each_pair's_order": {"agree": 1, "disagree": 0}, "mean_difference": 0.11, "mean_absolute_difference_as_percent_of_the_mean_size": 3.9, "mean_absolute_difference_in_changes_between_members_as_percent_of_their_mean_size": 4.2}, "r²SCAN against HSE06": {"on_each_member's_sign": {"agree": 2, "disagree": 0}, "on_each_pair's_order": {"agree": 1, "disagree": 0}, "mean_difference": -0.135, "mean_absolute_difference_as_percent_of_the_mean_size": 4.8, "mean_absolute_difference_in_changes_between_members_as_percent_of_their_mean_size": 5.7}}}, {"quantity": "the reverse barrier, in eV", "methods_and_checks": ["Plane-wave PAW DFT, with waves that fade out about a cutoff of 510 eV and end at 561, the one k-point (¼, ¼, ¼) and 0.01 eV of Gaussian smearing. A learned potential proposed each route, and r²SCAN and HSE06 each relaxed its ends and its elastic band, unless a member's note says otherwise. The other hybrids are single points on HSE06's path, and the other functionals on r²SCAN's. Each member has its own lowest route, so the partner atoms can differ, as well as what the series changes. A route has a start and an end. Each is this route's own local minimum, with the reactants or the products side by side, and their lowest form can lie well under it. Against 10 measured activation energies of H₂'s reaction with dangling bonds and of the H's loss, with zero-point terms, HSE06 was 0.35 eV off on average (16% of their size). That missed our marks, but beat predicting no change between like cases. The others' mean misses were: HISS 0.36 eV (17%), r²SCAN 0.39 eV (18%). At the Si and Ge of a channel, its barriers counted from H₂ in the gas were on average 0.33 eV too low (21%), and its energies to free an H atom 0.48 eV too high (18%). Some of the measured barriers count from H₂ dissolved in the oxide, which could move that first error by 0.1 eV (6%) either way. Those are all in Si, SiGe, SiC or SiO₂, and no other material's, passivant's or step's energy was checked."], "members": [{"member": "at a depth of -0.5 Å (O64, which was bonded to two La and one Si)", "note": "In HSE06 and r²SCAN the end lies under 0.03 eV below the top, and so is hardly a minimum. In HSE06 the path from the end has to climb at least 2.32 eV out of a well past the top, which is more than its barrier. So no rate is given that way. In HSE06 the path passes a well of at least 2.32 eV, so it is more than one step, and only one of its tops was climbed. In r²SCAN the path from the end has to climb at least 1.33 eV out of a well past the top, which is more than its barrier. So no rate is given that way. In r²SCAN the path passes a well of at least 1.33 eV, so it is more than one step, and only one of its tops was climbed. The two paths differ in whether La1–H196, La31–O89 and La8–O81 change, so some of the functionals' spread may come from that.", "HSE06": 0.01, "HISS": 0.01, "r²SCAN": 0.02}, {"member": "at a depth of 0.3 Å (O42, which was bonded to two La and one Si)", "note": "In HSE06 and r²SCAN the end reacted as it relaxed, so it was relaxed again with Si110–H196, La7–H196 and La25–H196 held apart, at about a learned potential's distance. It is no minimum, and energies that count from it depend on that distance. In HSE06 the end's H₂ is stretched, so it is bound to the site and not free. In HSE06 and r²SCAN the program warned that the band's barrier is doubtful. In HSE06 and r²SCAN no point of the path is higher than its end, which stands for the top. In r²SCAN another route's start, with the reactants placed otherwise, lies 1.14 eV under this one's, so the barrier from there is that much higher.", "HSE06": 0.0, "HISS": 0.0, "r²SCAN": 0.0}], "agreement": {"margin": 0.05, "all methods": {"on_each_member's_sign": {"agree": 0, "disagree": 0, "too_close_to_tell": 2}, "on_each_pair's_order": {"agree": 0, "disagree": 0, "too_close_to_tell": 1}}, "HISS against HSE06": {"on_each_member's_sign": {"agree": 0, "disagree": 0, "too_close_to_tell": 2}, "on_each_pair's_order": {"agree": 0, "disagree": 0, "too_close_to_tell": 1}, "mean_difference": 0.0, "mean_absolute_difference_as_percent_of_the_mean_size": null, "mean_absolute_difference_in_changes_between_members_as_percent_of_their_mean_size": null}, "r²SCAN against HSE06": {"on_each_member's_sign": {"agree": 0, "disagree": 0, "too_close_to_tell": 2}, "on_each_pair's_order": {"agree": 0, "disagree": 0, "too_close_to_tell": 1}, "mean_difference": 0.005, "mean_absolute_difference_as_percent_of_the_mean_size": null, "mean_absolute_difference_in_changes_between_members_as_percent_of_their_mean_size": null}}}, {"quantity": "the reaction energy, in eV", "methods_and_checks": ["Plane-wave PAW DFT, with waves that fade out about a cutoff of 510 eV and end at 561, the one k-point (¼, ¼, ¼) and 0.01 eV of Gaussian smearing. A learned potential proposed each route, and r²SCAN and HSE06 each relaxed its ends and its elastic band, unless a member's note says otherwise. The other hybrids are single points on HSE06's path, and the other functionals on r²SCAN's. Each member has its own lowest route, so the partner atoms can differ, as well as what the series changes. A route has a start and an end. Each is this route's own local minimum, with the reactants or the products side by side, and their lowest form can lie well under it. Against 10 measured activation energies of H₂'s reaction with dangling bonds and of the H's loss, with zero-point terms, HSE06 was 0.35 eV off on average (16% of their size). That missed our marks, but beat predicting no change between like cases. The others' mean misses were: HISS 0.36 eV (17%), r²SCAN 0.39 eV (18%). At the Si and Ge of a channel, its barriers counted from H₂ in the gas were on average 0.33 eV too low (21%), and its energies to free an H atom 0.48 eV too high (18%). Some of the measured barriers count from H₂ dissolved in the oxide, which could move that first error by 0.1 eV (6%) either way. Those are all in Si, SiGe, SiC or SiO₂, and no other material's, passivant's or step's energy was checked."], "members": [{"member": "at a depth of -0.5 Å (O64, which was bonded to two La and one Si)", "note": "In HSE06 and r²SCAN the end lies under 0.03 eV below the top, and so is hardly a minimum. In HSE06 the path from the end has to climb at least 2.32 eV out of a well past the top, which is more than its barrier. So no rate is given that way. In HSE06 the path passes a well of at least 2.32 eV, so it is more than one step, and only one of its tops was climbed. In r²SCAN the path from the end has to climb at least 1.33 eV out of a well past the top, which is more than its barrier. So no rate is given that way. In r²SCAN the path passes a well of at least 1.33 eV, so it is more than one step, and only one of its tops was climbed. The two paths differ in whether La1–H196, La31–O89 and La8–O81 change, so some of the functionals' spread may come from that.", "HSE06": 3.77, "HISS": 3.92, "r²SCAN": 3.57}, {"member": "at a depth of 0.3 Å (O42, which was bonded to two La and one Si)", "note": "In HSE06 and r²SCAN the end reacted as it relaxed, so it was relaxed again with Si110–H196, La7–H196 and La25–H196 held apart, at about a learned potential's distance. It is no minimum, and energies that count from it depend on that distance. In HSE06 the end's H₂ is stretched, so it is bound to the site and not free. In HSE06 and r²SCAN the program warned that the band's barrier is doubtful. In HSE06 and r²SCAN no point of the path is higher than its end, which stands for the top. In r²SCAN another route's start, with the reactants placed otherwise, lies 1.14 eV under this one's, so the barrier from there is that much higher.", "HSE06": 1.86, "HISS": 1.93, "r²SCAN": 1.78}], "agreement": {"margin": 0.05, "all methods": {"on_each_member's_sign": {"agree": 2, "disagree": 0}, "on_each_pair's_order": {"agree": 1, "disagree": 0}}, "HISS against HSE06": {"on_each_member's_sign": {"agree": 2, "disagree": 0}, "on_each_pair's_order": {"agree": 1, "disagree": 0}, "mean_difference": 0.11, "mean_absolute_difference_as_percent_of_the_mean_size": 3.9, "mean_absolute_difference_in_changes_between_members_as_percent_of_their_mean_size": 4.2}, "r²SCAN against HSE06": {"on_each_member's_sign": {"agree": 2, "disagree": 0}, "on_each_pair's_order": {"agree": 1, "disagree": 0}, "mean_difference": -0.14, "mean_absolute_difference_as_percent_of_the_mean_size": 5.0, "mean_absolute_difference_in_changes_between_members_as_percent_of_their_mean_size": 6.3}}}]}